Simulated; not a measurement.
{"formula": "Pb3Zr2TiO9", "space_group": "Cm", "property": "elastic stiffness", "method": {"name": "r²SCAN, from the stresses under strains of about 1% with the atoms relaxed, at 0 K", "program": "dft", "known_error": "In our tests of r²SCAN on semiconductors and insulators without moments, the bulk modulus was typically 6% from the measured one (167 crystals), and the shear modulus 4%, mostly too high (57)."}, "notes": ["The constants are the independent ones, in Voigt's notation, with x along a and y in the plane of a and b.", "The first three moduli are a polycrystal's, as Hill's means of Reuss's and Voigt's bounds, and they give the sound speeds and the Debye temperature. The hydrostatic bulk modulus is a single crystal's, in the limit of zero pressure. The minimum conductivity is Cahill's estimate of what vibrations alone would carry in the same solid fully disordered, at high temperature, and isn't the crystal's.", "An elastically stable crystal can still have unstable vibrations.", "The values leave out spin–orbit coupling.", "The remaining notes are on the crystal's structure and ground state.", "In a wide-gap oxide of Ti, V, Nb, Ta, Mo or W, the gap in r²SCAN is typically 0 to 15% below the measured edge of absorption, by our tests.", "With spin–orbit coupling a gap in r²SCAN is usually too narrow, so it needn't be nearer the real one than the gap without."], "values": {"bulk_modulus_GPa": 123, "shear_modulus_GPa": 47.7, "young_modulus_GPa": 127, "poisson_ratio": 0.33, "elastically_stable": true, "elastic_constants_GPa": {"C11": 198, "C12": 75.7, "C13": 112, "C22": 242, "C23": 99.6, "C33": 130, "C44": 58.7, "C55": 58.7, "C66": 61.9, "C15": 28.4, "C25": 8.6, "C35": 6.4, "C46": 12.9}, "density_g_per_cm3": 7.86, "hydrostatic_bulk_modulus_GPa": 119, "bulk_modulus_bounds_GPa": [119, 127], "shear_modulus_bounds_GPa": [40.7, 54.6], "universal_anisotropy_index": 1.8, "bulk_over_shear_modulus": 2.58, "young_moduli_along_x_y_z_GPa": [90.9, 163, 49.4], "linear_compressibilities_along_x_y_z_per_TPa": [1.88, 1.56, 4.97], "longitudinal_sound_speed_km_per_s": 4.87, "transverse_sound_speed_km_per_s": 2.46, "mean_sound_speed_km_per_s": 2.76, "debye_temperature_K": 341, "minimum_lattice_thermal_conductivity_W_per_m_K": 0.94}, "structure": {"cell": {"a": 5.765, "b": 17.286, "c": 4.225, "beta": 90.87}, "sites": [["Pb", "2a", 0, 0, 0], ["Pb", "4b", -0.0113, 0.3424, -0.0102], ["Zr", "4b", 0.0229, 0.166, 0.4331], ["Ti", "2a", 0.5265, 0, 0.453], ["O", "2a", 0.5393, 0, 0.8726], ["O", "4b", 0.0571, 0.1599, 0.9064], ["O", "4b", 0.2774, 0.4212, 0.3702], ["O", "4b", 0.3041, 0.2434, 0.3782], ["O", "4b", 0.299, 0.0799, 0.3712]], "relaxed_in": "r²SCAN", "starting_structure": "a calculated one from the Materials Project"}, "ground_state": {"method": "r²SCAN", "program": "dft", "energy_above_hull_meV_per_atom": 27, "magnetic_order": "none"}, "run_times": {"this_property": ["r²SCAN relaxation in a fixed cell for the elastic constants, 9 runs (15 atoms, 105 k-points): from 22 s (4 steps) to 50 s (7 steps) on 16 vCPUs (AMD EPYC), summing to 5.1 min."]}}